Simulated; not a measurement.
{"formula": "Zr3Zn2Ga4", "space_group": "C2/m", "property": "electric field gradients and quadrupole couplings", "method": {"name": "r²SCAN", "program": "dft", "known_error": "In our tests on 74 crystals, 83 quadrupole couplings of various elements lay typically 10% from the measured ones, and within 25% four times in five, though small ones can be far off."}, "notes": ["The gradients are for atoms at rest. Vzz is the tensor's principal value of largest size. A coupling is the size of eQVzz/h, for the isotope's tabulated quadrupole moment Q (Stone, IAEA, INDC(NDS)-0833, 2021). A site's number counts its element's sites in the structure's order."], "caution": "Some of these results are doubtful; see the notes after them.", "values": {"sites": {"Zr1": {"Vzz_1e21_V_per_m2": -8.11, "asymmetry": 0.01, "isotope": "91Zr", "quadrupole_coupling_size_MHz": 34.5, "highest_NQR_line_MHz": 10.4}, "Zr2": {"Vzz_1e21_V_per_m2": -8.29, "asymmetry": 0.01, "isotope": "91Zr", "quadrupole_coupling_size_MHz": 35.3, "highest_NQR_line_MHz": 10.6}, "Zn": {"Vzz_1e21_V_per_m2": 3.56, "asymmetry": 0.12, "isotope": "67Zn", "quadrupole_coupling_size_MHz": 10.5, "highest_NQR_line_MHz": 3.14}, "Ga1": {"Vzz_1e21_V_per_m2": 4.09, "asymmetry": 0.73, "Vzz_axis": "at 86° to its shortest bond (to Zn)", "isotope": "69Ga", "quadrupole_coupling_size_MHz": 16.9, "highest_NQR_line_MHz": 9.18}, "Ga2": {"Vzz_1e21_V_per_m2": 2.51, "asymmetry": 0.95, "Vzz_axis": "at 84° to its shortest bond (to Zn)", "isotope": "69Ga", "quadrupole_coupling_size_MHz": 10.4, "highest_NQR_line_MHz": 5.9}}}, "structure": {"cell": {"a": 9.889, "b": 4.244, "c": 8.051, "beta": 113.88}, "sites": [["Zr", "2a", 0, 0, 0], ["Zr", "4i", 0.3384, 0, 0.3294], ["Zn", "4i", 0.3803, 0, 0.7136], ["Ga", "4i", 0.0655, 0, 0.3956], ["Ga", "4i", 0.2851, 0, 0.9482]], "relaxed_in": "r²SCAN", "starting_structure": "a calculated one from the Alexandria database"}, "ground_state": {"method": "r²SCAN", "program": "dft", "energy_above_hull_meV_per_atom": 23, "magnetic_order": "none"}, "notes_on_the_results": {"notes": ["By Löwdin's projections, Ga1's p orbital along the axis of Vzz holds 0.90 electrons, and the two across it 0.95 each on average; Ga2's p orbital along the axis of Vzz holds 0.89 electrons, and the two across it 0.87 each on average. These counts move charge from anions to cations, so they compare only between sites with like neighbours, and to about 0.03 electron. In our tests an imbalance of under 0.2 electron followed the gradient poorly.", "At Zr1, Zr2 and Zn, a coarser mesh of k-points may change the gradient by up to a quarter, or by 0.04 × 10²¹ V/m² where it is small.", "Where the asymmetry is near 1, Vzz's sign and axis say little."]}, "run_times": {"this_property": ["r²SCAN single point with electric field gradients, 2 runs (9 atoms): 23 s (1,536 k-points) and 38 s (2,800 k-points) on 16 vCPUs (AMD EPYC).", "r²SCAN single point (9 atoms, 576 k-points): 18 s on 16 vCPUs (AMD EPYC).", "Together these used 21 vCPU-minutes."]}}